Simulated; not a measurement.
{"formula": "KSbCl4", "space_group": "C2/c", "property": "effective masses", "method": {"name": "r²SCAN+rVV10 without spin–orbit coupling or phonons, as the bare bands' conductivity masses, averaged over each edge's carriers at 300 K", "program": "The DFT code and BoltzTraP2 26.3.1", "known_error": "In our tests against HSE06 with spin–orbit coupling, r²SCAN's mean masses were 8% off for the electrons of 12 semiconductors and 13% off for the holes of nine, which were mostly too light."}, "notes": ["A carrier's mass is the harmonic mean over directions.", "The distance to the next band is the least at one k-point, among the states within 0.1 eV of the edge.", "Spin–orbit coupling on its heavy atoms can change the masses markedly.", "Coordinates of k are in the reciprocal axes of the conventional cell.", "The remaining notes are on the crystal's structure and ground state.", "The gap of a halide in r²SCAN+rVV10 is typically 25 to 35% too narrow, by our tests."], "caution": "The crystal's structure or ground state is in some doubt; see the notes after the results.", "values": {"electron_mass_mₑ": 1.8, "electron_masses_by_direction_mₑ": {"along c": 1.0, "along b": 2.6, "normal to the bc plane": 2.8}, "electron_density_of_states_mass_mₑ": 3.0, "effective_density_of_conduction_states_at_300_K_per_cm3": 1.3e+20, "conduction_bottom_at": "near k = (0.51, 0, 0.1)", "distance_to_the_next_conduction_band_eV": 0.83, "hole_mass_mₑ": 1.4, "hole_masses_by_direction_mₑ": {"at 5° from a": 0.57, "at 5° from the normal to the ab plane": 4.5, "along b": 5.5}, "hole_density_of_states_mass_mₑ": 3.4, "effective_density_of_valence_states_at_300_K_per_cm3": 1.6e+20, "valence_top_at": "near k = (0.51, 0, 0.1)", "distance_to_the_next_valence_band_eV": 0.24}, "structure": {"cell": {"a": 8.919, "b": 13.855, "c": 6.447, "beta": 117.79}, "sites": [["K", "4e", 0, 0.1193, 0.25], ["Sb", "4e", 0, 0.4387, 0.25], ["Cl", "8f", 0.2794, 0.4292, 0.2103], ["Cl", "8f", 0.1087, 0.3208, 0.5586]], "relaxed_in": "r²SCAN+rVV10", "starting_structure": "a calculated one from the Alexandria database"}, "ground_state": {"method": "r²SCAN+rVV10", "program": "dft", "energy_above_hull_meV_per_atom": 25, "magnetic_order": "none"}, "notes_on_the_results": {"notes": ["The remaining notes are on the crystal's structure and ground state.", "The crystal's relaxation moved far from the starting structure."]}, "run_times": {"this_property": ["r²SCAN+rVV10 single point with band energies, 5 runs (12 atoms, 36 k-points): from 10 s (bands at 54 k-points) to 15 s (bands at 320 k-points) on 16 vCPUs, summing to 56 s.", "r²SCAN+rVV10 single point with band energies (12 atoms, 36 k-points, bands at 2 k-points): 13 s on 4 vCPUs (AMD EPYC).", "BoltzTraP2, band interpolation and Boltzmann transport (12 atoms, 3 bands, 560 irreducible k-points): 4 s on 4 vCPUs (AMD EPYC).", "Together these used 16 vCPU-minutes."]}}